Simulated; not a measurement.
{"formula": "K2Fe2Cl7", "space_group": "C2/m", "property": "band gap and magnetic moments under pressure", "method": {"name": "r²SCAN+U+rVV10 (U = 2.5 eV on Fe), from cells of slightly less and more volume with the shape and atoms relaxed, at 0 K", "program": "dft", "known_error": "In our tests of r²SCAN on nine mostly stiff crystals without moments, the gap's dE/d ln V was on average 1.0 eV from the measured one and its dE/dP 7 meV per GPa, though a soft crystal's error per GPa can be many times that, and those tests say nothing of a magnet's slopes."}, "notes": ["The remaining notes are on the crystal's structure and ground state.", "In our tests on five chlorides and bromides, the gap in r²SCAN with a U was up to 1.5 eV too narrow.", "r²SCAN+U+rVV10 can choose the wrong magnetic order, or give one to a crystal that really has none."], "caution": "Some of these results are doubtful; see the notes after them.", "values": {"gap_slope_with_pressure_meV_per_GPa": 64.1, "gap_slope_with_log_volume_eV": -0.5, "least_direct_gap_slope_with_log_volume_eV": -0.55, "log_moment_slope_with_log_volume": 0.0, "hydrostatic_bulk_modulus_GPa": 7.7}, "structure": {"cell": {"a": 9.529, "b": 11.173, "c": 6.544, "beta": 97.72}, "sites": [["K", "4g", 0, 0.2764, 0], ["Fe", "4i", 0.2424, 0, 0.4436], ["Cl", "2c", 0, 0, 0.5], ["Cl", "4i", 0.3682, 0, 0.7559], ["Cl", "8j", 0.2616, 0.1668, 0.2611]], "relaxed_in": "r²SCAN+U+rVV10 (U = 2.5 eV on Fe)", "starting_structure": "a calculated one from the Alexandria database"}, "ground_state": {"method": "r²SCAN+U+rVV10", "program": "dft", "energy_above_hull_meV_per_atom": 98, "band_gap_eV": 0.99, "magnetic_order": "antiferromagnetic"}, "notes_on_the_results": {"notes": ["With 2% less and more volume (steps of 0.02 in ln V), and the shape and atoms relaxed, in the same magnetic order, the pressure changes by +0.16 and −0.15 GPa, which is a bulk modulus of 7.7 GPa. Each 1% of volume changes a by 0.16%, b by 0.80% and c by 0.05%, and the angles too.", "The r²SCAN+U+rVV10 gap changes by +10 meV when squeezed and by −10 meV when stretched, so dE/d ln V is −0.50 eV and dE/dP is 64.1 meV per GPa.", "The least direct gap changes by +11 meV when squeezed and by −11 meV when stretched, so its dE/d ln V is −0.55 eV and its dE/dP is 71.0 meV per GPa.", "The integral of the spin density's size, which is 0.82 μB per atom, changes by −0.01% when squeezed and by +0.01% when stretched, so d ln m/d ln V is 0.00.", "In this method a strain lowers the structure's energy, so it is mechanically unstable, and these results are for it with its symmetry kept.", "A slope of under 1 eV in the volume is within the method's error, so even its sign is unsure."]}, "run_times": {"this_property": ["r²SCAN+U+rVV10 relaxation in a fixed cell, 9 runs (22 atoms, 75 k-points, spin-polarised): from 34 s (4 steps) to 2.5 min (5 steps) on 16 vCPUs, summing to 11 min.", "r²SCAN+U+rVV10 single point with band energies, 3 runs (22 atoms, 75 k-points, bands at 42 k-points, spin-polarised): 41 to 80 s each on 16 vCPUs (Intel Xeon), summing to 3.0 min.", "Together these used 3.8 vCPU-hours."]}}